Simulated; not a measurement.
{"material": "monolayer WSSe (S side down) on Ir(110)", "family": "contacts to monolayer semiconductors", "design": {"channel": "S-down-WSSe", "contact": "Ir", "face": "(110)"}, "system": "monolayer WSSe (S side down) on Ir(110)", "channel": "WSSe (S side down)", "contact": "Ir", "contact_structure": "fcc", "contact_face": "(110)", "method": "One unstrained sheet on a slab of the contact, relaxed in r²SCAN+rVV10 by our DFT code, with 0.1 eV of Gaussian smearing, from a structure that the learned potential PET-MAD had chosen and relaxed. The Fermi level and the electrostatic potential are from r²SCAN+rVV10 single points in our DFT code. The work of separation is from r²SCAN+rVV10 single points on the whole and its two parts, in our DFT code. The free sheet's HSE06 band edges, from our DFT code, with corrections for spin–orbit coupling and the k-mesh from r²SCAN+rVV10 in VASP 6.6.1 (our patched build), are placed by the electrostatic potential at the sheet's innermost atoms. The values are the cells' weighted mean. The sheet can shift the work function even of this contact's underside, so that is taken from a single point on each bare slab, with the contact's atoms left in place, in r²SCAN+rVV10 in our DFT code. The change in the vacuum level is counted from that bare underside too, so it includes any change that the sheet makes by moving the contact's top atoms.", "check_against_measurements": {"summary": "Against published spectra of 18 monolayers on clean conductors (such as those of Bruix et al.), hole barriers were 0.20 eV off (root mean square, and 0.64 at worst), and the change from one channel to another 0.13 eV off, while three monolayer transistors' electron barriers (Xing et al. and Liu et al.) were 0.16 to 0.63 eV under the calculated ones. The change from one contact to another is much less sure: in those spectra it was 0.23 eV off, no better than predicting no change (0.20), and in devices, mostly of thicker flakes that were calculated as one sheet, it was 0.34 eV off against 0.42, a gain that rests on one laboratory's series, with only 5 of 14 large calculated changes measured at half their size or more. One more measured contact gave no result, as its relaxation didn't settle. A later comparison, with one spectrum each of MoSSe, WSSe, PtTe₂, phosphorene, arsenene and PbI₂ (such as that of Sakano et al.), was worse: their hole barriers were 0.38 eV off (0.73 for phosphorene), and a change of channel 0.41 eV, against 0.73 for predicting none. Beyond those, only the dichalcogenides of Mo and W, PtSe₂, InSe and GaSe were compared. The other properties, the metallic compounds and most of the other contacts weren't.", "properties": {"electron barrier": {"bar": "missed, with an error of 0.23 eV in a change of contact in spectra, against 0.20 for predicting no change, though it met the bar in devices and, over all the spectra, for a change of channel", "least_change_taken_as_resolved": "0.45 eV"}, "hole barrier": {"bar": "missed, with an error of 0.23 eV in a change of contact in spectra, against 0.20 for predicting no change, though it met the bar in devices and, over all the spectra, for a change of channel", "least_change_taken_as_resolved": "0.45 eV"}}, "failed": {"a barrier's change between two contacts, against spectra": "an error in a change of 0.23 eV, against a bar of 0.40 and 0.20 for predicting no change, though it beat that against devices"}}, "limits": "This is an ideal, clean and static contact to an undoped sheet, unlike a metal that is evaporated straight onto one. The free sheet's edges are moved rigidly, which leaves out the contact's screening of the gap and the mixing of their states. Barriers read from transistors can be far lower. Only pure Fe, Co and Ni have spin, and no charge density wave is looked for, though a contact's free top layer can relax into one. A thin slab's work function and the change in its vacuum level swing with its thickness, and the sheet can settle differently on each slab. Here the two slabs' changes are 0.03 eV apart (0.6% of the work function).", "notes": ["its edges are moved with the potential at its middle, so once carriers enter a band that lies on one side, the barriers can be off by about 0.3 eV"], "caution": "Some of these results are doubtful; see the notes after them.", "definitions": "The electron barrier is the sheet's conduction edge less the Fermi level, and the hole barrier the Fermi level less its valence edge. The spacing is between the two facing planes of atoms. The work of separation parts the two without letting either relax.", "free_sheet": {"structure": "Janus 2H", "lattice_A": [3.233, 3.233], "ionisation_energy_eV": 5.964, "electron_affinity_eV": 4.034}, "values": {"electron_barrier_eV": 0.784, "hole_barrier_eV": 1.146, "work_function_of_slab_underside_eV": 4.977, "vacuum_level_change_on_adding_sheet_eV": -0.931, "rigid_work_of_separation_J_per_m2": 2.0, "spacing_between_outer_planes_A": 2.162}, "cells": [{"contact_thickness": "6 planes", "contact_strains": [0.0329, -0.016], "area_A2": 63.36, "weight": 0.5, "values": {"electron_barrier_eV": 0.751, "hole_barrier_eV": 1.179, "work_function_of_slab_underside_eV": 4.93, "vacuum_level_change_on_adding_sheet_eV": -0.916, "rigid_work_of_separation_J_per_m2": 2.066, "spacing_between_outer_planes_A": 2.174}, "largest_force_eV_per_A": 0.017, "structure_from_learned_potential": {"cell_A": [[0.0, 5.6, 0.0], [-11.315, -2.8, 0.0], [0.0, 0.0, 26.094]], "symbols": ["W", "S", "Se", "W", "S", "Se", "W", "S", "Se", "W", "S", "Se", "W", "S", "Se", "W", "S", "Se", "W", "S", "Se", "Ir", "Ir", "Ir", "Ir", "Ir", "Ir", "Ir", "Ir", "Ir", "Ir", "Ir", "Ir", "Ir", "Ir", "Ir", "Ir", "Ir", "Ir", "Ir", "Ir", "Ir", "Ir", "Ir", "Ir", "Ir", "Ir", "Ir", "Ir", "Ir", "Ir", "Ir", "Ir", "Ir", "Ir", "Ir", "Ir"], "positions_A": [[-20.22, 0.971, 17.33], [-20.117, 2.818, 15.787], [-20.226, 2.825, 19.05], [-16.985, 0.966, 17.37], [-16.985, 2.808, 15.842], [-16.983, 2.823, 19.094], [-18.586, 3.758, 17.387], [-18.596, 5.614, 15.84], [-18.619, 5.638, 19.065], [-13.749, 0.97, 17.328], [-13.852, 2.819, 15.785], [-13.742, 2.824, 19.048], [-15.384, 3.757, 17.386], [-15.375, 5.614, 15.839], [-15.348, 5.638, 19.063], [-10.486, 0.962, 17.315], [-10.556, 2.83, 15.792], [-10.537, 2.83, 19.01], [-12.168, 3.762, 17.315], [-12.095, 5.629, 15.791], [-12.116, 5.63, 19.009], [0.067, 0.002, 13.58], [-3.705, -0.004, 13.602], [-7.61, -0.003, 13.602], [-0.07, 2.804, 13.58], [-3.796, 2.798, 13.565], [-7.523, 2.797, 13.564], [-9.433, 1.39, 12.284], [-1.882, 4.208, 12.284], [-5.658, 4.221, 12.306], [-9.434, -1.391, 12.285], [-1.883, 1.389, 12.283], [-5.658, 1.378, 12.301], [-7.544, 0.0, 10.963], [0.0, 2.8, 10.963], [-3.772, 2.8, 10.963], [-7.544, 2.8, 10.963], [0.0, 0.0, 10.963], [-3.772, 0.0, 10.963], [-5.658, -1.4, 9.577], [-9.43, -1.4, 9.577], [-1.886, 1.4, 9.577], [-5.658, 1.4, 9.577], [-9.43, 1.4, 9.577], [-1.886, 4.2, 9.577], [-3.772, 2.8, 8.179], [-7.544, 2.8, 8.179], [0.0, 0.0, 8.179], [-3.772, 0.0, 8.179], [-7.544, 0.0, 8.179], [0.0, 2.8, 8.179], [-1.886, 1.4, 7.0], [-5.658, 1.4, 7.0], [-9.43, 1.4, 7.0], [-1.886, 4.2, 7.0], [-5.658, -1.4, 7.0], [-9.43, -1.4, 7.0]]}, "structure_after_dft": {"cell_A": [[0.0, 5.6, 0.0], [-11.315, -2.8, 0.0], [0.0, 0.0, 26.094]], "symbols": ["W", "S", "Se", "W", "S", "Se", "W", "S", "Se", "W", "S", "Se", "W", "S", "Se", "W", "S", "Se", "W", "S", "Se", "Ir", "Ir", "Ir", "Ir", "Ir", "Ir", "Ir", "Ir", "Ir", "Ir", "Ir", "Ir", "Ir", "Ir", "Ir", "Ir", "Ir", "Ir", "Ir", "Ir", "Ir", "Ir", "Ir", "Ir", "Ir", "Ir", "Ir", "Ir", "Ir", "Ir", "Ir", "Ir", "Ir", "Ir", "Ir", "Ir"], "positions_A": [[-20.227, 0.978, 17.293], [-20.094, 2.819, 15.738], [-20.204, 2.827, 19.013], [-16.978, 0.988, 17.319], [-16.979, 2.818, 15.768], [-16.978, 2.825, 19.067], [-18.564, 3.753, 17.349], [-18.607, 5.614, 15.795], [-18.611, 5.647, 19.007], [-13.729, 0.978, 17.292], [-13.864, 2.82, 15.738], [-13.753, 2.827, 19.013], [-15.393, 3.753, 17.35], [-15.349, 5.614, 15.794], [-15.345, 5.647, 19.007], [-10.464, 0.967, 17.289], [-10.59, 2.825, 15.753], [-10.538, 2.836, 18.973], [-12.177, 3.767, 17.289], [-12.05, 5.625, 15.753], [-12.103, 5.636, 18.973], [0.089, -0.006, 13.584], [-3.695, -0.005, 13.604], [-7.618, -0.004, 13.604], [-0.09, 2.795, 13.585], [-3.803, 2.795, 13.577], [-7.513, 2.797, 13.577], [-9.428, 1.399, 12.276], [-1.88, 4.205, 12.277], [-5.657, 4.209, 12.301], [-9.435, -1.395, 12.278], [-1.888, 1.399, 12.275], [-5.658, 1.395, 12.299], [-7.544, 0.0, 10.968], [0.0, 2.8, 10.968], [-3.772, 2.8, 10.968], [-7.544, 2.8, 10.968], [0.0, 0.0, 10.968], [-3.772, 0.0, 10.968], [-5.658, -1.4, 9.608], [-9.43, -1.4, 9.608], [-1.886, 1.4, 9.608], [-5.658, 1.4, 9.608], [-9.43, 1.4, 9.608], [-1.886, 4.2, 9.608], [-3.772, 2.8, 8.19], [-7.544, 2.8, 8.19], [0.0, 0.0, 8.19], [-3.772, 0.0, 8.19], [-7.544, 0.0, 8.19], [0.0, 2.8, 8.19], [-1.886, 1.4, 7.028], [-5.658, 1.4, 7.028], [-9.43, 1.4, 7.028], [-1.886, 4.2, 7.028], [-5.658, -1.4, 7.028], [-9.43, -1.4, 7.028]]}}, {"contact_thickness": "7 planes", "contact_strains": [0.0329, -0.016], "area_A2": 63.36, "weight": 0.5, "values": {"electron_barrier_eV": 0.816, "hole_barrier_eV": 1.114, "work_function_of_slab_underside_eV": 5.025, "vacuum_level_change_on_adding_sheet_eV": -0.945, "rigid_work_of_separation_J_per_m2": 1.934, "spacing_between_outer_planes_A": 2.149}, "largest_force_eV_per_A": 0.014, "structure_from_learned_potential": {"cell_A": [[0.0, 5.6, 0.0], [-11.315, -2.8, 0.0], [0.0, 0.0, 27.464]], "symbols": ["W", "S", "Se", "W", "S", "Se", "W", "S", "Se", "W", "S", "Se", "W", "S", "Se", "W", "S", "Se", "W", "S", "Se", "Ir", "Ir", "Ir", "Ir", "Ir", "Ir", "Ir", "Ir", "Ir", "Ir", "Ir", "Ir", "Ir", "Ir", "Ir", "Ir", "Ir", "Ir", "Ir", "Ir", "Ir", "Ir", "Ir", "Ir", "Ir", "Ir", "Ir", "Ir", "Ir", "Ir", "Ir", "Ir", "Ir", "Ir", "Ir", "Ir", "Ir", "Ir", "Ir", "Ir", "Ir", "Ir"], "positions_A": [[-18.031, 0.966, 18.681], [-18.095, 2.833, 17.159], [-18.079, 2.833, 20.376], [-14.815, 0.962, 18.757], [-14.821, 2.818, 17.21], [-14.847, 2.843, 20.436], [-16.446, 3.775, 18.699], [-16.346, 5.622, 17.155], [-16.455, 5.628, 20.418], [-11.61, 0.963, 18.754], [-11.605, 2.818, 17.209], [-11.575, 2.843, 20.433], [-13.213, 3.77, 18.741], [-13.213, 5.612, 17.213], [-13.211, 5.629, 20.464], [-8.393, 0.966, 18.681], [-8.326, 2.833, 17.158], [-8.345, 2.834, 20.374], [-9.978, 3.775, 18.696], [-10.078, 5.624, 17.152], [-9.968, 5.628, 20.415], [-0.022, -0.001, 14.939], [-3.753, -0.002, 14.939], [-7.484, 0.002, 14.956], [0.058, 2.796, 14.986], [-3.83, 2.797, 14.987], [-7.606, 2.804, 14.956], [-9.428, 1.387, 13.667], [-1.885, 4.172, 13.687], [-5.66, 4.187, 13.667], [-9.427, -1.389, 13.668], [-1.886, 1.426, 13.693], [-5.661, 1.411, 13.669], [-7.544, 0.0, 12.302], [0.0, 2.8, 12.302], [-3.772, 2.8, 12.302], [-7.544, 2.8, 12.302], [0.0, 0.0, 12.302], [-3.772, 0.0, 12.302], [-5.658, -1.4, 10.955], [-9.43, -1.4, 10.955], [-1.886, 1.4, 10.955], [-5.658, 1.4, 10.955], [-9.43, 1.4, 10.955], [-1.886, 4.2, 10.955], [-3.772, 2.8, 9.591], [-7.544, 2.8, 9.591], [0.0, 0.0, 9.591], [-3.772, 0.0, 9.591], [-7.544, 0.0, 9.591], [0.0, 2.8, 9.591], [-1.886, 1.4, 8.217], [-5.658, 1.4, 8.217], [-9.43, 1.4, 8.217], [-1.886, 4.2, 8.217], [-5.658, -1.4, 8.217], [-9.43, -1.4, 8.217], [0.0, 0.0, 7.0], [-3.772, 0.0, 7.0], [-7.544, 0.0, 7.0], [0.0, 2.8, 7.0], [-3.772, 2.8, 7.0], [-7.544, 2.8, 7.0]]}, "structure_after_dft": {"cell_A": [[0.0, 5.6, 0.0], [-11.315, -2.8, 0.0], [0.0, 0.0, 27.464]], "symbols": ["W", "S", "Se", "W", "S", "Se", "W", "S", "Se", "W", "S", "Se", "W", "S", "Se", "W", "S", "Se", "W", "S", "Se", "Ir", "Ir", "Ir", "Ir", "Ir", "Ir", "Ir", "Ir", "Ir", "Ir", "Ir", "Ir", "Ir", "Ir", "Ir", "Ir", "Ir", "Ir", "Ir", "Ir", "Ir", "Ir", "Ir", "Ir", "Ir", "Ir", "Ir", "Ir", "Ir", "Ir", "Ir", "Ir", "Ir", "Ir", "Ir", "Ir", "Ir", "Ir", "Ir", "Ir", "Ir", "Ir"], "positions_A": [[-18.009, 0.968, 18.651], [-18.122, 2.828, 17.118], [-18.078, 2.839, 20.336], [-14.793, 0.954, 18.702], [-14.833, 2.818, 17.157], [-14.835, 2.848, 20.365], [-16.453, 3.783, 18.655], [-16.329, 5.62, 17.094], [-16.429, 5.632, 20.373], [-11.617, 0.955, 18.701], [-11.576, 2.818, 17.157], [-11.574, 2.848, 20.365], [-13.205, 3.79, 18.677], [-13.206, 5.612, 17.107], [-13.205, 5.628, 20.416], [-8.401, 0.969, 18.651], [-8.286, 2.828, 17.117], [-8.331, 2.839, 20.337], [-9.957, 3.782, 18.655], [-10.081, 5.62, 17.094], [-9.981, 5.633, 20.372], [-0.024, -0.005, 14.947], [-3.749, -0.005, 14.947], [-7.483, -0.002, 14.964], [0.042, 2.798, 15.004], [-3.812, 2.798, 15.004], [-7.604, 2.797, 14.964], [-9.43, 1.391, 13.655], [-1.886, 4.182, 13.672], [-5.657, 4.191, 13.657], [-9.426, -1.387, 13.66], [-1.885, 1.422, 13.674], [-5.661, 1.413, 13.658], [-7.544, 0.0, 12.311], [0.0, 2.8, 12.311], [-3.772, 2.8, 12.311], [-7.544, 2.8, 12.311], [0.0, 0.0, 12.311], [-3.772, 0.0, 12.311], [-5.658, -1.4, 10.972], [-9.43, -1.4, 10.972], [-1.886, 1.4, 10.972], [-5.658, 1.4, 10.972], [-9.43, 1.4, 10.972], [-1.886, 4.2, 10.972], [-3.772, 2.8, 9.621], [-7.544, 2.8, 9.621], [0.0, 0.0, 9.621], [-3.772, 0.0, 9.621], [-7.544, 0.0, 9.621], [0.0, 2.8, 9.621], [-1.886, 1.4, 8.239], [-5.658, 1.4, 8.239], [-9.43, 1.4, 8.239], [-1.886, 4.2, 8.239], [-5.658, -1.4, 8.239], [-9.43, -1.4, 8.239], [0.0, 0.0, 7.033], [-3.772, 0.0, 7.033], [-7.544, 0.0, 7.033], [0.0, 2.8, 7.033], [-3.772, 2.8, 7.033], [-7.544, 2.8, 7.033]]}}], "notes_on_the_results": {"notes": ["the sheet is polar, so its ionisation energy and affinity are those of the side that faces the contact; on the free sheet's far side the vacuum level differs from that side's by −0.71 eV, in r²SCAN+rVV10", "the sheet is bound by over 2 J/m², so mixed states probably fill its gap, and the barriers only say where the free sheet's edges would lie"]}, "run_times": ["starting structure from the learned potential PET-MAD, 2 runs (57 to 63 atoms): 40 to 49 s each on 16 vCPUs (AMD EPYC).", "r²SCAN+rVV10 relaxation in our DFT code, 2 runs (57 to 63 atoms): 389 to 558 s each on 16 vCPUs (Intel Xeon).", "r²SCAN+rVV10 single point in our DFT code, 2 runs (57 to 63 atoms): 207 to 288 s each on 16 vCPUs (Intel Xeon).", "r²SCAN+rVV10 single points on the whole and its two parts in our DFT code, 2 runs (57 to 63 atoms): 214 to 364 s each on 16 vCPUs (AMD EPYC, Intel Xeon).", "single point in r²SCAN+rVV10, in our DFT code, 2 runs (36 to 42 atoms): 99 to 191 s each on 8 vCPUs (AMD EPYC)."]}